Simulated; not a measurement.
{"property": "core-level binding energies and their shifts (XPS)", "surface": "hydroxylated α-Al₂O₃(0001), with 15.3 bridging OH per nm²", "species": "What this step leaves on the surface.", "step": "First ligand exchange, on hydroxylated α-Al₂O₃(0001), with 15.3 bridging OH per nm²: Si₂Cl₆ binds at O–H and loses Cl as HCl", "equation": "O–H* + Si₂Cl₆ → O–Si(SiCl₃)Cl₂* + HCl", "notation": "A star marks what is bound to the surface. SiCl₃ is trichlorosilyl.", "molecules": ["Si₂Cl₆, hexachlorodisilane (HCDS)", "HCl, hydrogen chloride"], "structure_from": "r²SCAN+rVV10 in our DFT code relaxed it, after a search with a learned potential. In that functional the step's energy is -0.92 eV, where a negative one is downhill. That doesn't show that the step occurs, and the product may have lower forms.", "series": ["Core levels after a step on several surfaces: Si₂Cl₆ binds at X–H and loses Cl as HCl, changing the surface", "Core levels after a step on hydroxylated α-Al₂O₃(0001), with 15.3 bridging OH per nm²: a precursor of Si binds at O–H and loses Cl as HCl, changing the rest of the precursor", "Core levels after a step on hydroxylated α-Al₂O₃(0001), with 15.3 bridging OH per nm²: Si₂Cl₆ loses one Cl after another, the first as it arrives from the gas, changing the number of ligands already lost"], "slab": "The slab was cut from the bulk crystal, with 4 Al–O₃–Al layers, of which the lowest is held. Each outer Al was replaced by three H. Its back is bare and relaxed. Here its cell has 49 Al, 84 O, 20 H, 2 Si and 5 Cl in all, on 1.37 nm², which makes 0.73 of the added species per nm².", "definition": "A binding energy is the energy that takes one electron out of that atom's core shell, with the other electrons relaxed and the nuclei held, as in the main line of an X-ray photoelectron spectrum (XPS). It counts from the clean face's vacuum level, with the substrate's own lines held where they are on the clean face, as spectra are aligned in practice. A measured spectrum counts from the sample's Fermi level, and so lies several eV lower, so it's the distances between the lines here, the substrate's included, that compare with one. A shift is this line less the other, so that a positive one is a higher binding energy. Its initial-state part is the change in the depth of the shell's Kohn–Sham level without a hole, and its final-state part is the rest, which is negative where the hole is better screened. Satellites, multiplets and vibrations are left out.", "method": "Plane-wave PAW DFT in VASP 6.6.1, in r²SCAN, HSE06 and PBEsol, all on that one structure, with a cutoff of 450 eV, real-space projectors, Gaussian smearing of 0.05 eV, the Γ point, and the Coulomb kernel cut off across the vacuum. The PAW files are Al_GW, O, H, Si_GW and Cl_GW. Each energy is the difference of two self-consistent total energies, with and without the hole (ΔSCF). The hole is spherical and has no spin, and the rest of the core is frozen. The runs have no spin. The electron leaves the slab. Our own classical correction turns the thin slab, with a hole in every cell, into a thick solid with one hole. It treats the hole as a charge in a layered dielectric (after Komsa and Pasquarello, Phys. Rev. Lett. 110, 095505, 2013), whose permittivity is the slab's own answer to a field in r²SCAN. With a hole the bands' fillings are held, with few or no empty bands, so VASP's warnings of too few bands and of their order are expected. The energy is minimised until a step gains under 3 meV, or for at most 16 steps (twice, if those still gain over 30), in PBEsol from the ground state's orbitals, and then in each other functional from the last one's. That aims at the state which grows out of the ground state, though where the hole pulls an empty level down, electrons can drift into it. Charges are Bader's, from critic2, and count the hole's own. They're only a rough guide to a shift, since a hole makes its atom's basin swell, and the border between two atoms of one element moves easily. So a species' gain of Bader electrons overstates what the hole draws from the slab, most of all where its atom is bonded to the surface. A bond here is a distance within about 0.4 Å of the sum of two covalent radii. For H that is 0.3 Å, so a line's fragment may be named without an H that bridges to the surface.", "scale": "The calculation gives only differences, so each functional is made to match one measured line of each element, which no shift depends on: Si 2p3/2 at 107.1 eV in SiH4 gas (our estimate from the 107.3 eV that Ozaki et al., 2016 give for Si 2p, which we take for the doublet's centre); Cl 2p3/2 at 207.39 eV in HCl gas (as given by Beach, 1985); O 1s at 539.9 eV in H2O gas (as given by Ozaki et al., 2016); Al 2p3/2 at 72.7 eV from the Fermi level in aluminium (as given by Preobrajenski et al., 2021), with HSE06 made to match r²SCAN on AlCl3 gas instead. ", "known_errors": "Our lab check was on OH, water and small molecules on oxides, half of them on TiO₂. r²SCAN missed 14 measured shifts between two lines of one element in one sample by 0.30 eV on average, or 11% of their mean size (HSE06 by 0.31 eV and PBEsol by 0.29 eV), and by 1.1 at most, and had the right sign in 14 of the 14 of 0.2 eV or more. It missed 4 distances between lines of unlike elements by 0.34 eV on average, or 0.16% (HSE06 by 0.26 eV and PBEsol by 0.53 eV), and by 0.5 at most. That met our own marks. It had no case like this one, with such a species on this sort of substrate, so these values' errors may be larger. The scale of Al is set in a metallic crystal, and carries over to other materials less well. On such scales r²SCAN's binding energies of gases were off from measurements by -0.1 to +0.1 eV for Sn, -1.2 to -0.3 eV for Ti, -1.1 to -0.3 eV for Cr, +0.3 to +0.4 eV for Fe and +0.2 to +0.9 eV for Co (at most 0.3%), and no other element was tested. A distance between such a line and another element's has that error too, and shifts between like compounds should be surer. On the molecules by which we chose the PAW files, r²SCAN's shifts differed on average from those of all-electron PySCF, whose whole core relaxes, by 0.18 eV for Si (7%; 6 molecules; 0.11 eV in the final-state part alone), 0.09 eV for Cl (3%; 7 molecules; 0.03 eV in the final-state part alone), 0.03 eV for O (2%; 8 molecules; 0.05 eV in the final-state part alone) and 0.15 eV for Al (6%; 6 molecules; 0.09 eV in the final-state part alone). In tests on a few insulators and semiconductors, a line moved by 0.03 eV on average and 0.16 at most with the holes twice as far apart, at the same coverage (21 holes, in PBEsol); by 0.03 eV on average and 0.10 at most with a thicker slab (9 holes, in PBEsol); by 0.01 eV on average and 0.08 at most with a finer k-mesh (15 holes, in PBEsol); by 0.03 eV on average and 0.13 at most with a cutoff of 600 eV and exact projectors (9 holes, in r²SCAN). Between our thin slabs of one compound, the distance of the substrate's own lines from each other varies by up to about 0.4 eV (0.7 in SrTiO₃). No shift of a surface species from a free molecule was checked against measurements, and such a one also has the error of the face's vacuum level. The lines are for this coverage, and include the field of the species in the other cells. In three PBEsol tests outside metals, a quarter of the coverage moved a line by 0.14 to 0.37 eV, or 14 to 27% of the species' change to the vacuum level. A line also depends on its structure: bonds 0.02 Å shorter moved one molecule's Hf 4f by 0.22 eV.", "doubts_on_the_structure": ["Each line's atom is described by its bonds in the structure that was used."], "substrate": {"about": "Its own lines are of a hole on one atom near the clean slab's middle, which is only 4 Å under its outermost atoms, moved by their initial-state shifts to the mean of that element's atoms there.", "binding_energy_eV": {"Al 2p3/2": {"r²SCAN": 77.52, "HSE06": 77.42, "PBEsol": 77.28}, "O 1s": {"r²SCAN": 534.24, "HSE06": 534.16, "PBEsol": 534.34}}, "standard_deviation_of_those_atoms'_levels_in_r²SCAN_eV": {"Al": 0.13, "O": 0.04}, "electronic_permittivity_in_the_slab's_middle_in_r²SCAN": 3.1, "change_of_the_vacuum_level_from_the_clean_face's_in_r²SCAN_eV": 1.95}, "lines": [{"line": "Si 2p3/2", "atom": "Si1", "which_is": "Si in Cl5Si2, bonded to 2 Cl and Si, and to 3 O of the surface", "atoms_like_it_with_itself": 1, "bond_lengths_ang": {"Cl": [2.19, 2.27], "Si": [2.41], "surface O": [1.7, 1.92, 1.93]}, "height_over_the_clean_face's_outermost_heavy_atom_ang": 1.2, "binding_energy_eV": {"r²SCAN": 106.33, "HSE06": 106.44, "PBEsol": 106.16}, "shifts": [{"from": "free Si2Cl6's Si bonded to 3 Cl and Si", "eV": {"r²SCAN": -2.85, "HSE06": -2.86, "PBEsol": -2.89}, "initial-state_part_in_r²SCAN_eV": -1.87, "final-state_part_in_r²SCAN_eV": -0.98}], "in_r²SCAN": {"bader_charge_without_and_with_the_hole_e": [2.72, 1.9], "species'_gain_of_bader_electrons_with_the_hole": 0.47, "correction_for_the_hole's_images_already_included_eV": 2.45}}, {"line": "Cl 2p3/2", "atom": "Cl2", "which_is": "Cl in Cl5Si2, bonded to Si", "atoms_like_it_with_itself": 3, "bond_lengths_ang": {"Si": [2.19]}, "hydrogen_bonds": ["accepted from O, 2.18 Å from the H"], "height_over_the_clean_face's_outermost_heavy_atom_ang": 2.5, "binding_energy_eV": {"r²SCAN": 202.45, "HSE06": 202.41, "PBEsol": 202.5}, "shifts": [{"from": "free Si2Cl6's Cl bonded to Si", "eV": {"r²SCAN": -4.01, "HSE06": -4.06, "PBEsol": -3.92}, "initial-state_part_in_r²SCAN_eV": -2.98, "final-state_part_in_r²SCAN_eV": -1.03}], "in_r²SCAN": {"bader_charge_without_and_with_the_hole_e": [-0.75, -0.01], "species'_gain_of_bader_electrons_with_the_hole": 0.15, "range_of_the_like_atoms'_initial-state_shifts_from_this_one_eV": [-0.15, 0.35], "correction_for_the_hole's_images_already_included_eV": 2.5}}, {"line": "Cl 2p3/2", "atom": "Cl3", "which_is": "Cl in Cl5Si2, bonded to Si", "atoms_like_it_with_itself": 2, "bond_lengths_ang": {"Si": [2.1]}, "hydrogen_bonds": ["accepted from O, 2.32 Å from the H"], "height_over_the_clean_face's_outermost_heavy_atom_ang": 2.9, "binding_energy_eV": {"r²SCAN": 203.34, "HSE06": 203.3, "PBEsol": 203.33}, "shifts": [{"from": "free Si2Cl6's Cl bonded to Si", "eV": {"r²SCAN": -3.11, "HSE06": -3.16, "PBEsol": -3.09}, "initial-state_part_in_r²SCAN_eV": -2.19, "final-state_part_in_r²SCAN_eV": -0.92}], "in_r²SCAN": {"bader_charge_without_and_with_the_hole_e": [-0.75, -0.01], "species'_gain_of_bader_electrons_with_the_hole": 0.11, "correction_for_the_hole's_images_already_included_eV": 2.58}}, {"line": "Si 2p3/2", "atom": "Si4", "which_is": "Si in Cl5Si2, bonded to 3 Cl and Si", "atoms_like_it_with_itself": 1, "bond_lengths_ang": {"Cl": [2.05, 2.1, 2.11], "Si": [2.41]}, "height_over_the_clean_face's_outermost_heavy_atom_ang": 2.9, "binding_energy_eV": {"r²SCAN": 105.95, "HSE06": 106.04, "PBEsol": 105.87}, "shifts": [{"from": "free Si2Cl6's Si bonded to 3 Cl and Si", "eV": {"r²SCAN": -3.23, "HSE06": -3.25, "PBEsol": -3.18}, "initial-state_part_in_r²SCAN_eV": -2.38, "final-state_part_in_r²SCAN_eV": -0.85}], "in_r²SCAN": {"bader_charge_without_and_with_the_hole_e": [1.8, 1.33], "species'_gain_of_bader_electrons_with_the_hole": 0.15, "correction_for_the_hole's_images_already_included_eV": 2.59}}, {"line": "O 1s", "atom": "O5", "which_is": "surface O bonded to H and 2 Al, and to Si of the species", "atoms_like_it_with_itself": 2, "bond_lengths_ang": {"H": [0.99], "Al": [1.9, 2.12], "species Si": [1.93]}, "hydrogen_bonds": ["donated to O, 2.10 Å from the H", "donated to O, 2.01 Å from the H"], "height_over_the_clean_face's_outermost_heavy_atom_ang": 0.1, "binding_energy_eV": {"r²SCAN": 536.38, "HSE06": 536.31, "PBEsol": 536.34}, "shifts": [{"from": "the substrate's own line", "eV": {"r²SCAN": 2.14, "HSE06": 2.15, "PBEsol": 2.0}, "initial-state_part_in_r²SCAN_eV": 1.8, "final-state_part_in_r²SCAN_eV": 0.34}], "in_r²SCAN": {"bader_charge_without_and_with_the_hole_e": [-1.55, -0.98], "range_of_the_like_atoms'_initial-state_shifts_from_this_one_eV": [0.0, 0.31], "correction_for_the_hole's_images_already_included_eV": 2.3}}, {"line": "O 1s", "atom": "O6", "which_is": "surface O bonded to 2 Al, and to Si of the species", "atoms_like_it_with_itself": 1, "bond_lengths_ang": {"Al": [1.84, 1.94], "species Si": [1.7]}, "hydrogen_bonds": ["accepted from O, 2.21 Å from the H"], "height_over_the_clean_face's_outermost_heavy_atom_ang": 0.0, "binding_energy_eV": {"r²SCAN": 534.51, "HSE06": 534.44, "PBEsol": 534.6}, "shifts": [{"from": "the substrate's own line", "eV": {"r²SCAN": 0.27, "HSE06": 0.29, "PBEsol": 0.26}, "initial-state_part_in_r²SCAN_eV": 0.14, "final-state_part_in_r²SCAN_eV": 0.13}], "in_r²SCAN": {"bader_charge_without_and_with_the_hole_e": [-1.63, -0.94], "correction_for_the_hole's_images_already_included_eV": 2.32}}], "agreement_of_the_functionals": {"shifts_whose_sign_they_agree_on": 6, "shifts_whose_sign_they_disagree_on": 0, "their_mean_span": "0.09 eV, or 3% of the shifts' mean size"}, "clean_face's_top_atoms'_binding_energies_in_r²SCAN_eV": ["O bonded to H and 2 Al, 0.0 Å deep: 535.89", "O bonded to 4 Al, 2.2 Å deep: 534.48"], "structure": {"about": "In Å, with z along the outward normal. The atoms with lines are numbered, and the rest of the species and the slab's nearest atoms follow.", "cell_ang": [[12.576, 0.0, 0.0], [-6.288, 10.891, 0.0], [0.0, 0.0, 22.0]], "atoms": ["Si1 0.00 0.00 0.00", "Cl2 1.46 1.04 1.25", "Cl3 -3.36 -0.79 1.66", "Si4 -1.72 0.51 1.62", "O5 1.36 -0.69 -1.18", "O6 -0.19 1.15 -1.24", "Cl -1.03 0.43 3.54", "Cl -2.60 2.42 1.56", "Cl 0.24 -1.87 1.26", "H 2.13 -0.07 -1.19", "Al 0.85 2.39 -2.10", "Al 1.78 -2.26 -2.18", "O -1.05 -1.06 -1.21", "Al -0.02 -0.12 -2.69", "H 2.53 1.94 -0.43", "H -2.37 1.49 -1.28", "H 0.75 -3.41 -0.38", "H -3.60 -1.93 -0.35", "H -1.90 3.52 -0.40", "H -0.71 -1.98 -1.20", "O 1.18 0.96 -3.46", "H -4.38 2.59 -0.40", "O 0.39 -1.76 -3.41", "O 2.42 1.91 -1.39", "O 2.88 -1.29 -3.38", "O 0.54 -3.30 -1.32", "O -1.61 0.26 -3.44", "O -0.50 2.85 -3.40", "O 3.27 -2.70 -1.29", "O 0.45 3.92 -1.24", "H 3.41 -2.51 -0.36", "O 4.21 -0.26 -1.28", "O -3.08 0.83 -1.29"]}, "run_times": ["the ground state of a slab in VASP, in PBEsol and then r²SCAN and then HSE06, with its answer to a field (160 atoms): 3,308 s on 16 vCPUs (AMD EPYC).", "a core hole of a slab in VASP, in PBEsol and then r²SCAN and then HSE06, 6 runs (160 atoms): 969 to 1,610 s each on 16 vCPUs (AMD EPYC)."]}